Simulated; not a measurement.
{"formula": "Rb4AcNp3O12", "space_group": "C2/m", "property": "electric field gradients and quadrupole couplings", "method": {"name": "r²SCAN+U (U = 1 eV on Np)", "program": "dft", "known_error": "In our tests on 74 crystals, none a known magnet or with a U, 83 quadrupole couplings lay typically 10% from the measured ones, but small ones can be far off, and in four salts with nearly degenerate d orbitals Fe's Mössbauer splittings were mostly 1.6 to 3 times too large."}, "notes": ["The gradients are for atoms at rest. Vzz is the tensor's principal value of largest size. A coupling is the size of eQVzz/h, for the isotope's tabulated quadrupole moment Q (Stone, IAEA, INDC(NDS)-0833, 2021). A site's number counts its element's sites in the structure's order.", "Spin–orbit coupling is left out, which can move the gradients at and beside Np. In our tests it moved some heavy elements' by next to nothing, and Bi's in Bi₂Se₃ by over half.", "We haven't compared a gradient at Ac with measurement, so the known error doesn't cover it.", "The gradients are those of the magnetic state, whose order, uneven filling of the orbitals or slight distortion can give a site a gradient or an asymmetry that the structure's symmetry forbids. Where it makes a site's atoms differ, the largest is given. An NQR line leaves out the hyperfine field of that order, which would split it.", "The remaining notes are on the crystal's structure and ground state.", "The ground state's moments on neptunium are the spins alone, without the orbital moments that spin–orbit coupling brings. The real moments on neptunium, and their order, may be quite different, or they may vanish.", "With spin–orbit coupling a gap in r²SCAN+U is usually too narrow, so it needn't be nearer the real one than the gap without.", "r²SCAN+U can choose the wrong magnetic order, or give one to a crystal that really has none.", "With a U, an order of the f orbitals can distort a crystal far more than it really does."], "caution": "Some of these results are doubtful; see the notes after them.", "structure": {"cell": {"a": 8.788, "b": 12.458, "c": 7.615, "beta": 125.11}, "sites": [["Rb", "2a", 0, 0, 0], ["Rb", "2b", 0, 0.5, 0], ["Rb", "4f", 0.25, 0.25, 0.5], ["Ac", "2c", 0, 0, 0.5], ["Np", "2d", 0, 0.5, 0.5], ["Np", "4e", 0.25, 0.25, 0], ["O", "4g", 0, 0.2499, 0], ["O", "4i", 0.2775, 0, 0.4967], ["O", "8j", 0.1311, 0.3691, 0.7619], ["O", "8j", 0.1382, 0.1378, 0.7755]], "relaxed_in": "r²SCAN+U (U = 1 eV on Np)", "starting_structure": "a calculated one from the Alexandria database"}, "values": {"sites": {"Rb1": {"Vzz_1e21_V_per_m2": 4.65, "asymmetry": 0.28, "Vzz_axis": "at 36° to its shortest bond (to O)", "isotope": "87Rb", "quadrupole_coupling_size_MHz": 15.0, "highest_NQR_line_MHz": 7.6}, "Rb2": {"Vzz_1e21_V_per_m2": 4.9, "asymmetry": 0.33, "Vzz_axis": "at 84° to its shortest bond (to O)", "isotope": "87Rb", "quadrupole_coupling_size_MHz": 15.8, "highest_NQR_line_MHz": 8.04}, "Rb3": {"Vzz_1e21_V_per_m2": 4.74, "asymmetry": 0.31, "Vzz_axis": "at 43° to its shortest bond (to O)", "isotope": "87Rb", "quadrupole_coupling_size_MHz": 15.3, "highest_NQR_line_MHz": 7.78}, "Ac": {"Vzz_1e21_V_per_m2": 5.1, "asymmetry": 0.01}, "Np1": {"Vzz_1e21_V_per_m2": null}, "Np2": {"Vzz_1e21_V_per_m2": null}, "O1": {"Vzz_1e21_V_per_m2": 4.23, "asymmetry": 0.0, "isotope": "17O", "quadrupole_coupling_size_MHz": 2.62, "highest_NQR_line_MHz": 0.786}, "O2": {"Vzz_1e21_V_per_m2": 2.06, "asymmetry": 0.01, "isotope": "17O", "quadrupole_coupling_size_MHz": 1.27, "highest_NQR_line_MHz": 0.382}, "O3": {"Vzz_1e21_V_per_m2": 3.59, "asymmetry": 0.15, "isotope": "17O", "quadrupole_coupling_size_MHz": 2.22, "highest_NQR_line_MHz": 0.663}, "O4": {"Vzz_1e21_V_per_m2": 2.83, "asymmetry": 0.32, "isotope": "17O", "quadrupole_coupling_size_MHz": 1.75, "highest_NQR_line_MHz": 0.516}}}, "ground_state": {"method": "r²SCAN+U", "program": "dft", "energy_above_hull_meV_per_atom": 29, "magnetic_order": "antiferromagnetic"}, "notes_on_the_results": {"notes": ["In 10²¹ V/m², Vzz comes out as +9.68 (asymmetry 0.10) at Np1 and −12.3 (asymmetry 0.80) at Np2. That isn't given as a value, since the f shell may be partly filled, and this calculation can't be relied on for which of its orbitals are filled.", "Where the asymmetry is near 1, Vzz's sign and axis say little.", "The remaining notes are on the crystal's structure and ground state.", "The crystal's structure is within 0.1 Å of space group I4/mmm.", "The crystal's relaxation began in space group Im-3m with 20 atoms in the primitive cell, and didn't keep that symmetry.", "The electrons with a U may settle in several states, and this is the lowest that a search found in this cell.", "The ground state's band edges weren't searched for again with spin–orbit coupling, so its gap with that may be too wide."]}, "run_times": {"this_property": ["r²SCAN+U single point with electric field gradients (40 atoms, 54 k-points, spin-polarised): 82 s on 16 vCPUs (Intel Xeon)."]}}